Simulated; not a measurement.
{"formula": "Mo2Ga2C", "space_group": "P6_3/mmc", "property": "dilute substitutional solute", "of": {"solute": "Cu"}, "method": {"name": "r²SCAN supercell, relaxed in a fixed cell and corrected for its strain", "program": "dft", "known_error": "In pure non-magnetic metals, plain r²SCAN missed 22 measured heats of solution by 0.13 eV on average and up to 0.5, 32 changes of volume by 0.6 Å³ and up to 3.8, with transition metals' the worst, and 18 bindings with a vacancy by 0.07 eV and up to 0.2, and all three heats at saturation were 0.3 to 0.7 eV too high; no compound was checked."}, "notes": ["One atom of Cu took the place of one of Ga or Mo or C in a supercell of 90 atoms that repeats every 9.1 Å, and the atoms were relaxed in the fixed cell. Each of three unlike sites was calculated."], "values": {"replaces": "Ga", "heat_of_solution_from_its_element_eV": 1.2, "chemical_potential_of_the_replaced_atom_for_that_heat_from_its_element_eV": -0.18, "heat_of_solution_at_saturation_eV": 1.44, "change_of_volume_Å3_per_solute_atom": -4.2}, "structure": {"cell": {"a": 3.048, "c": 17.96}, "sites": [["Mo", "4f", "1/3", "2/3", 0.0652], ["Ga", "4f", "1/3", "2/3", 0.6817], ["C", "2a", 0, 0, 0]], "relaxed_in": "r²SCAN", "starting_structure": "a calculated one from the Materials Cloud three-dimensional crystals database, as copied in the data set Massive Atomic Diversity"}, "ground_state": {"method": "r²SCAN", "program": "dft", "energy_above_hull_meV_per_atom": 22, "magnetic_order": "none"}, "notes_on_the_results": {"notes": ["Its heat of solution on Ga is 1.20 eV, counted from fcc Cu (space group Fm-3m). By these energies the host lies above a mixture of other phases, and so can't grow in equilibrium. The conditions that those would set stand in for its growth, and of them the one that favours the solute most is taken, with a chemical potential, counted from the element at 0 K, of −0.18 eV for Ga, in equilibrium with solid MoGa₂ from Alexandria and solid Mo₃Ga from the Materials Project. The heat would be 1.34 eV on Mo and 4.25 eV on C, in the growth that favours each. So those differences needn't be site preferences. The Cu prefers the site of Ga to that of Mo by 0.18 eV where the host is grown poorest in Ga or C, and the site of Ga to that of Mo by 0.12 eV where it is poorest in Mo. At saturation the heat on Ga is 1.44 eV, with chemical potentials, counted from the elements at 0 K, of −0.24 eV for Cu and −0.18 eV for Ga, in equilibrium with solid MoGa₂ from Alexandria, solid Mo₂Cu₃Ga₈ from the Materials Project and solid Mo₃Ga from the Materials Project. That heat depends on how stable solid MoGa₂ really is, for which only a predicted structure was used. The higher the heat at saturation, the less dissolves. The host lies 22 meV per atom above its competing phases of other formulas, and is taken as level with them for the chemical potentials, which is a convention: setting them by the host and some of those phases could move a heat by many times that much.", "With the Cu on Ga, relaxing moves the nearest atoms: 1 Ga by 0.03 Å inwards; 3 Mo by 0.02 Å outwards. The Cu stays on the site, and as nearest neighbours has 1 Ga at 2.42 Å and 3 Mo at 2.76 Å. By the cell's stress and the host's bulk modulus, each atom of Cu would shrink the crystal by 4.2 Å³, or 29% of a mean atom's volume. The Cu has next to no moment.", "On Mo the Cu would change the volume by −3.6 Å³, and has 3 C at 2.19 Å. On C it would change the volume by +7.4 Å³, and has 6 Mo at 2.33 Å.", "No site between the atoms was calculated. Each cell was relaxed again after the Cu had been pushed 0.3 Å off its place, so that no symmetry could hold it. That gained no more than 0.02 eV. A lower form may still have been missed. Zero-point motion and the entropy of vibrations are left out."]}, "run_times": {"this_property": ["Choice of a supercell: 2 s on 16 vCPUs (AMD EPYC).", "r²SCAN single point (10 atoms, 1,764 k-points): 27 s on 4 vCPUs (AMD EPYC).", "r²SCAN single point, 2 runs (10 atoms, 1,764 k-points): 32 s each on 4 vCPUs (AMD EPYC).", "r²SCAN single point, 6 runs (90 atoms): from 57 s (18 k-points, spin-polarised) to 4.2 min (196 k-points) on 16 vCPUs (AMD EPYC), summing to 14 min.", "r²SCAN relaxation in a fixed cell, 9 runs (90 atoms, 18 k-points): from 29 s (4 steps) to 3.0 min (6 steps) on 16 vCPUs (AMD EPYC), summing to 14 min.", "Together these used 7.6 vCPU-hours.", "Its runs, timed or not, include those on the perfect crystal, but not any shared ones behind its elements' energies and its competing phases."]}}